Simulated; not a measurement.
{"formula": "Rb2CoF6", "space_group": "Fm-3m", "property": "effective masses", "method": {"name": "r²SCAN+U without spin–orbit coupling or phonons, as the bare bands' conductivity masses, averaged over each edge's carriers at 300 K", "program": "The DFT code and BoltzTraP2 26.3.1"}, "notes": ["The distance to the next band is the least at one k-point, among the states within 0.1 eV of the edge.", "The masses are averaged over magnetic domains.", "A density-of-states mass is that of one band with both spins which would hold as many carriers.", "The moments are held in their order, which a real crystal may have lost at 300 K. Another order, even of nearly the same energy, can halve or double a heavy mass.", "Values are capped at 50 mₑ. A heavier mass is only rough, and the interpolation's noise can make it far too light.", "These masses can depend strongly on the U, and with the same U two codes differed by a quarter in one of our tests. Real carriers in such a crystal may hop as small polarons, which are left out.", "The remaining notes are on the crystal's structure and ground state.", "In our tests on five chlorides and bromides, the gap in r²SCAN with a U was up to 1.5 eV too narrow. We have tested no fluoride, whose gap may be several eV too narrow.", "r²SCAN+U can choose the wrong magnetic order, or give one to a crystal that really has none.", "With a U, an order of the d orbitals can distort a crystal far more than it really does."], "caution": "Some of these results are doubtful; see the notes after them.", "structure": {"cell": {"a": 8.422}, "sites": [["Rb", "8c", 0.25, 0.25, 0.25], ["Co", "4a", 0, 0, 0], ["F", "24e", 0.2125, 0, 0]], "relaxed_in": "r²SCAN+U (U = 2.3 eV on Co)", "starting_structure": "a calculated one from the Materials Project"}, "values": {"electron_mass_mₑ": "over 50", "electron_density_of_states_mass_mₑ": 23, "effective_density_of_conduction_states_at_300_K_per_cm3": 2.7e+21, "conduction_bottom_at": "L", "distance_to_the_next_conduction_band_of_its_spin_eV": 1.07, "distance_to_the_conduction_bottom_of_the_other_spin_eV": 0.4, "hole_mass_mₑ": 35, "hole_density_of_states_mass_mₑ": 25, "effective_density_of_valence_states_at_300_K_per_cm3": 3e+21, "valence_top_at": "X", "distance_to_the_next_valence_band_of_its_spin_eV": 0.0, "distance_to_the_valence_top_of_the_other_spin_eV": 0.43}, "ground_state": {"method": "r²SCAN+U", "program": "dft", "energy_above_hull_meV_per_atom": 0, "magnetic_order": "ferromagnetic", "kind_of_order_is_decided_in_this_method": false}, "notes_on_the_results": {"notes": ["Electrons, whose edge lies at L: 310 mₑ in all directions. Their density-of-states mass, that of one band with both spins which would hold as many carriers as all their valleys do, is 22.9 mₑ. At the edge's own wavevector, the next band of its spin lies 1.28 eV higher. Among the states within 0.1 eV of the edge, that vertical distance falls to about 1.07 eV. The other spin's edge lies about 0.40 eV higher.", "The gap of these bands, 2.37 eV, is well under HSE06's, 3.97, but HSE06 can overstate the gaps of such compounds, so either may be the nearer.", "The remaining notes are on the crystal's structure and ground state.", "The crystal's relaxation began in space group I4/mmm with 9 atoms in the primitive cell, and ended within 0.03 Å of the higher symmetry of space group Fm-3m.", "The magnetic order is undecided, since the lowest states are too close to rank with confidence."], "on_the_method": {"known_error": "We have no test on magnets or on bands as narrow as its electrons' and holes', whose masses depend strongly on the functional and the U, and whose real carriers often hop as small polarons."}}, "run_times": {"this_property": ["r²SCAN+U single point with band energies, 4 runs (9 atoms, 320 k-points, spin-polarised): from 8 s (bands at 44 k-points) to 18 s (bands at 320 k-points) on 16 vCPUs, summing to 56 s.", "BoltzTraP2, band interpolation and Boltzmann transport (9 atoms, 6 bands, 136 irreducible k-points): 6 s on 4 vCPUs (AMD EPYC).", "Together these used 15 vCPU-minutes."]}}